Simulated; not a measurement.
{"formula": "SnTeSe4", "space_group": "C2/m", "property": "band gap", "method": {"name": "HSE06, without phonons or spin–orbit coupling, but for the values that name the coupling", "program": "dft"}, "notes": ["HSE06's band edges were sought on its k-mesh, at points where the ground state's bands lie at or near their edges, and where its own levels pointed to a narrower gap. So a place that symmetry doesn't fix is usually taken from those bands, and is only rough.", "The change that spin–orbit coupling makes to the gap is from HSE06 made self-consistent with it.", "Coordinates of k are in the reciprocal axes of the conventional cell."], "structure": {"cell": {"a": 12.688, "b": 3.883, "c": 6.71, "beta": 100.12}, "sites": [["Sn", "2a", 0, 0, 0], ["Te", "2d", 0, 0.5, 0.5], ["Se", "4i", 0.1316, 0, 0.3676], ["Se", "4i", 0.3716, 0, 0.114]], "relaxed_in": "r²SCAN+rVV10", "starting_structure": "a calculated one from the Open Quantum Materials Database"}, "values": {"band_gap_eV": 0.48, "gap_type": "indirect", "valence_top_at": "near k = (0.01, 0.14, −0.49)", "conduction_bottom_at": "near k = (0.01, 0.52, 0.49)", "least_direct_gap_eV": 1.34, "least_direct_gap_at": "zone-boundary point k = (0, 0, 0.5)", "band_gap_with_spin_orbit_eV": 0.48, "least_direct_gap_with_spin_orbit_eV": 1.27}, "ground_state": {"method": "r²SCAN+rVV10", "program": "dft", "energy_above_hull_meV_per_atom": 15, "band_gap_eV": 0.2, "band_gap_with_spin_orbit_eV": 0.19, "magnetic_order": "none"}, "notes_on_the_results": {"notes": ["The remaining notes are on the crystal's structure and ground state.", "The crystal's relaxation began in space group P-1 with 6 atoms in the primitive cell, and ended within 0.03 Å of the higher symmetry of space group C2/m."], "on_the_method": {"known_error": "In our tests on 27 semiconductors to which it gave under 1 eV, HSE06 missed the measured gap by 0.2 eV on average."}}, "run_times": {"this_property": ["HSE06 single point with band energies, 2 runs (6 atoms): 12 s (30 k-points, bands at 2 k-points) and 28 s (96 k-points, bands at 10 k-points) on 16 vCPUs (AMD EPYC).", "HSE06+SOC single point with band energies (6 atoms, 30 k-points, bands at 2 k-points): 81 s on 16 vCPUs (AMD EPYC).", "Together these used 32 vCPU-minutes."]}}